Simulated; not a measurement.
{"formula": "Ba2Se3S", "space_group": "P1", "property": "Seebeck coefficient against doping and temperature", "of": {"carriers": "holes"}, "method": {"name": "Boltzmann equation at a constant relaxation time, on r²SCAN's bands with spin–orbit coupling and without rVV10", "program": "The DFT code and BoltzTraP2 26.3.1", "known_error": "In our only tests with gaps over 1 eV in r²SCAN, on three oxides and TiCoSb, whose gaps reach 2.2 eV, it fell short of all 14 measured coefficients, typically by a third. Our checks add no k-points between the lines that a note describes, so a value can occasionally be off by several times what they show, above all where many bands cross near an edge, as in a supercell."}, "notes": ["Each mass is that of one parabolic band with as many holes and the same conductivity or Seebeck coefficient. Those are of the holes alone, and count the undoped crystal's own among them.", "While one sign of carrier conducts, the coefficient depends on how the relaxation time changes with energy, and not on its length. The second set of values has scattering in proportion to the density of states, which in doped crystals missed measurements by more, nearly always falling short, and sometimes had the wrong sign.", "The highest power factor is sought among the dopings of 10¹⁷ to 10²¹ per cm³ that give the coefficient the carriers' own sign, and leave the Fermi level within 0.5 eV of the gap.", "Doping only moves the Fermi level in the static crystal's bands, which is crude at 10²¹ per cm³. Phonon drag and polarons are left out, and whether the crystal can be so doped or so heated isn't calculated.", "The remaining notes are on the crystal's structure and ground state.", "The gap in r²SCAN+rVV10 is typically 20 to 30% too narrow, by our tests."], "caution": "Some of these results are doubtful; see the notes after them.", "values": {"net_doping_per_cm3": [1e+18, 1e+19, 1e+20, 1e+21], "seebeck_coefficient_microvolt_per_K": {"300 K": [585, 387, 197, 49], "600 K": [666, 468, 273, 104], "900 K": [-27, 504, 325, 147]}, "seebeck_coefficient_with_scattering_by_density_of_states_microvolt_per_K": {"300 K": [544, 347, 164, 21], "600 K": [626, 428, 233, 48], "900 K": [-145, 447, 272, 81]}, "seebeck_coefficient_by_axis_microvolt_per_K": {"best conducting": {"300 K": [585, 388, 197, 48], "600 K": [663, 466, 270, 98], "900 K": [-149, 493, 320, 140]}, "second": {"300 K": [588, 390, 202, 54], "600 K": [675, 477, 282, 111], "900 K": [496, 526, 335, 154]}, "third": {"300 K": [570, 372, 172, 58], "600 K": [656, 458, 265, 158], "900 K": [645, 550, 359, 207]}}, "conductivity_over_relaxation_time_1e18_per_ohm_m_s": {"300 K": [0.02, 0.19, 1.9, 15], "600 K": [0.017, 0.17, 1.7, 14], "900 K": [0.031, 0.15, 1.4, 12]}, "conductivity_over_relaxation_time_by_axis_1e18_per_ohm_m_s": {"best conducting": {"300 K": [0.042, 0.42, 4.1, 33], "600 K": [0.036, 0.36, 3.6, 29], "900 K": [0.077, 0.31, 3.0, 25]}, "second": {"300 K": [0.013, 0.13, 1.3, 12], "600 K": [0.012, 0.12, 1.2, 11], "900 K": [0.015, 0.11, 1.1, 9.6]}, "third": {"300 K": [0.0029, 0.029, 0.27, 1.3], "600 K": [0.0022, 0.022, 0.2, 1.6], "900 K": [0.0024, 0.019, 0.19, 1.8]}}, "undoped_seebeck_coefficient_microvolt_per_K": {"600 K": -778, "900 K": -567}, "undoped_seebeck_coefficient_with_scattering_by_density_of_states_microvolt_per_K": {"600 K": -797, "900 K": -606}, "undoped_seebeck_coefficient_by_axis_microvolt_per_K": {"best conducting": {"600 K": -859, "900 K": -614}, "second": {"600 K": 486, "900 K": null}, "third": {"600 K": 316, "900 K": 344}}, "undoped_conductivity_over_relaxation_time_1e18_per_ohm_m_s": {"600 K": 0.00085, "900 K": 0.046}, "undoped_conductivity_over_relaxation_time_by_axis_1e18_per_ohm_m_s": {"best conducting": {"600 K": 0.0024, "900 K": 0.13}, "second": {"600 K": 0.00013, "900 K": 0.0095}, "third": {"600 K": 2.5e-05, "900 K": 0.0012}}, "undoped_carriers_of_each_sign_per_cm3": {"600 K": 7200000000000000.0, "900 K": 4.2e+17}, "fermi_level_below_the_valence_band_top_eV": {"300 K": [-0.11, -0.05, 0.02, 0.17], "600 K": [-0.28, -0.16, -0.04, 0.14], "900 K": [-0.47, -0.3, -0.11, 0.11]}, "conductivity_mass_in_electron_masses": {"300 K": [1.4, 1.4, 1.5, 1.9], "600 K": [1.7, 1.7, 1.7, 2.0], "900 K": [2.0, 2.0, 2.0, 2.3]}, "seebeck_mass_in_electron_masses": {"300 K": [2.0, 2.0, 2.0, 1.7], "600 K": [1.9, 1.9, 1.9, 1.9], "900 K": [1.9, 1.9, 1.9, 2.0]}, "highest_power_factor_over_relaxation_time_1e10_W_per_m_K2_s": {"300 K": 7.6, "600 K": 16, "900 K": 26}, "doping_at_that_power_factor_per_cm3": {"300 K": 2e+20, "600 K": 4e+20, "900 K": 8e+20}, "seebeck_coefficient_at_that_power_factor_microvolt_per_K": {"300 K": 158, "600 K": 157, "900 K": 160}, "gap_of_these_bands_eV": 1.08}, "structure": {"cell": {"a": 4.877, "b": 5.402, "c": 8.501, "alpha": 85.95, "beta": 73.9, "gamma": 63.67}, "sites": [["Ba", "1a", 0, 0, 0], ["Ba", "1a", 0.2397, 0.4988, 0.4918], ["Se", "1a", 0.6194, 0.0321, 0.7171], ["Se", "1a", 0.6194, 0.4638, 0.7746], ["Se", "1a", 0.839, 0.5493, 0.2227], ["S", "1a", 0.3908, 0.9561, 0.2679]], "relaxed_in": "r²SCAN+rVV10", "starting_structure": "a calculated one from the Open Quantum Materials Database"}, "ground_state": {"method": "r²SCAN+rVV10", "program": "dft", "energy_above_hull_meV_per_atom": 24, "magnetic_order": "none"}, "notes_on_the_results": {"notes": ["The undoped crystal's own electrons and holes change the coefficient by 10 μV/K or more up to 10¹⁹ per cm³ at 900 K, and the second set's often at heavier doping and lower temperature too. Those values, of which some even have their sign reversed, hang on the gap, and on giving electrons and holes the same relaxation time. r²SCAN usually makes a gap too narrow. HSE06 gives these bands a gap of 1.67 eV.", "The bands have a gap of 1.08 eV, against a gap of 1.12 eV without spin–orbit coupling.", "Within 0.3 eV of their top, the valence bands have maxima at the zone-boundary point k = (0.5, 0, 0) (one valley), at the zone-boundary point k = (0.5, 0.5, 0.5) (one valley, 0.22 eV lower) and at Γ (one valley, 0.26 eV lower). Here k is in the reciprocal axes of the conventional cell. Valleys with a barrier of under 15 meV between them count as one. Where two bands cross, the interpolation can make the crossing look like a valley.", "The sums count the calculated bands' states within 1.2 eV of the band edges, with BoltzTraP2's limit on the Fermi function's argument (fd._FD_XMAX) set to 60. For the second set, our script finds the mean squared velocity at each energy in bins of 0.005 meV, on up to eight randomly shifted k-meshes.", "BoltzTraP2 interpolated the bands from 1,547 k-points that symmetry leaves distinct, and misses further points near the edges by about 1 meV. The crystal's lattice planes lie up to 8.2 Å apart, so each k-point near a band edge was put on a line of 16 across the zone, at right angles to those planes. As a check, the sums were repeated with lines of half as many, and with a Fourier series that is smoother from one line to the next, each time with other random shifts. That changes the given tables of Seebeck coefficients and conductivities by 3% or less, with a coefficient's size taken as at least 86 μV/K and at most 500. Any that it changes by over 5%, or doesn't give, is null, as is an axis's coefficient wherever its conductivity is. So is any mass or power factor that rests on one, or itself changes by over 10%, or whose best doping isn't settled.", "The undoped values hang on the gap, and the coefficient above all on the assumption that electrons and holes have the same relaxation time. At 600 K they hold only for a perfect crystal, since a real one's defects can outnumber so few carriers. At 300 K so few carriers cross the gap that they aren't given.", "The values without an axis are for grains of all orientations side by side. In so low a symmetry the axes are the conductivity's principal ones, which are found anew at each doping and temperature. It can conduct under 5% as well along the third as it does at best, so the coefficient there is of little use, and a few carriers of the other sign can set it."]}, "run_times": {"this_property": ["r²SCAN single point, 2 runs (6 atoms): 14 s (60 k-points) and 39 s (224 k-points) on 4 vCPUs (AMD EPYC).", "r²SCAN single point with band energies (6 atoms, 60 k-points, bands at 192 k-points): 17 s on 16 vCPUs (AMD EPYC).", "r²SCAN single point with band energies, 2 runs (6 atoms, 60 k-points): 16 s (bands at 15 k-points) and 19 s (bands at 52 k-points) on 4 vCPUs (AMD EPYC).", "r²SCAN+SOC single point with band energies, 3 runs (6 atoms, 60 k-points): from 34 s (bands at 114 k-points) to 2.0 min (bands at 300 k-points) on 16 vCPUs (Intel Xeon), summing to 3.5 min.", "r²SCAN+SOC single point with band energies, 4 runs (6 atoms, 60 k-points): from 3.0 min (bands at 226 k-points) to 3.6 min (bands at 225 k-points) on 4 vCPUs (Intel Xeon), summing to 13 min.", "BoltzTraP2, band interpolation and Boltzmann transport, 3 runs (6 atoms, 12 bands): from 28 s (1,091 irreducible k-points) to 38 s (1,547 irreducible k-points) on 4 vCPUs (AMD EPYC), summing to 97 s.", "BoltzTraP2, band interpolation and search for valleys (6 atoms, 12 bands, 651 irreducible k-points): 6 s on 4 vCPUs (AMD EPYC).", "Together these used 2.1 vCPU-hours."]}}